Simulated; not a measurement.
{"formula": "LiLaO2", "space_group": "P2_1/c", "property": "refractive index and optical absorption", "method": {"name": "r²SCAN by independent particles, moved to HSE06's gap, without excitons, local fields, phonons or spin–orbit coupling", "program": "dft", "known_error": "In our tests on 54 crystals with direct gaps over 1.2 eV, it missed the refractive index measured below the gap by 3% on average, while Abbe numbers were about a quarter too high, and absorption near the edge was often only half the measured."}, "notes": ["r²SCAN misplaces the f levels of La, so the transitions from or to them are unreliable.", "Coordinates of k are in the reciprocal axes of the conventional cell.", "The remaining notes are on the crystal's structure and ground state.", "The gap in r²SCAN is typically 20 to 30% too narrow, by our tests."], "structure": {"cell": {"a": 5.858, "b": 6.205, "c": 5.891, "beta": 101.9}, "sites": [["Li", "4e", 0.167, 0.1431, 0.1948], ["La", "4e", 0.298, 0.5709, 0.1988], ["O", "4e", 0.0748, 0.6293, 0.7979], ["O", "4e", 0.4072, 0.239, 0.9857]], "relaxed_in": "r²SCAN", "starting_structure": "a calculated one from the Materials Project"}, "values": {"refractive_index_at_long_wavelengths": 1.97, "electronic_permittivity": 3.9, "refractive_index_at_589_nm": 2.01, "refractive_index_at_589_nm_by_polarisation": {"perpendicular to the ab plane": 2.0, "along a": 2.01, "along b": 2.02}, "birefringence_at_long_wavelengths": 0.018, "birefringence_at_589_nm": 0.019, "abbe_number": 38, "onset_of_direct_absorption_at_1_per_μm_eV": 5.55, "onset_above_band_gap_eV": 0.36, "onset_of_direct_absorption_at_10_per_μm_eV": 5.93, "direct_absorption_at_589_nm_per_μm": 0, "efficiency_of_an_ideal_solar_cell_0.5_μm_thick_by_direct_absorption_percent": 0.0}, "ground_state": {"method": "r²SCAN", "program": "dft", "energy_above_hull_meV_per_atom": 10, "magnetic_order": "none"}, "notes_on_the_results": {"notes": ["Every transition is moved up by 0.96 eV, which makes the least direct gap 5.47 eV, as in HSE06. The band gap in HSE06 is 5.19 eV, and without phonons nothing is absorbed between the two.", "The transition across r²SCAN's least direct gap, at a point near k = (0.5, 0.07, 0), is weak: its Kane energy 2|p|²/m is 0.02 eV, as a mean over polarisations. The first transition at that point whose mean Kane energy is 1 eV or more lies 1.41 eV higher.", "Some polarisation reaches 1 per μm at 5.52 eV, and at 5.66 eV all of them do, a spread of 0.14 eV. The first polarisation lies at 33° from c and the last at 33° from a, 78° apart.", "Up to 12 eV, the mean ε₂, smoothed, has peaks of 5.8 at 7.3 eV and 6.8 at 9.9 eV.", "The onsets share the error of HSE06's gap. In our tests on crystals other than halides to which it gave 4 to 6 eV, HSE06 missed 14 measured band gaps by 0.4 eV on average, nearly always too narrow, and 28 edges of absorption by as much, either way."]}, "run_times": {"this_property": ["HSE06 single point with band energies (16 atoms, 30 k-points, bands at 8 k-points): 14 s on 16 vCPUs (AMD EPYC).", "r²SCAN single point with independent-particle optics, 2 runs (16 atoms, 90 k-points): 24 s (1 k-point for the optics, 78 empty bands) and 9.3 min (95 empty bands) on 4 vCPUs (AMD EPYC).", "Together these used 42 vCPU-minutes."]}}